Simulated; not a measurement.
{"formula": "Mg4Pt15Sb", "space_group": "P4/mmm", "property": "vacancy", "of": {"defect": "Sb vacancy", "charge": 0}, "method": {"name": "r²SCAN supercell, relaxed in a fixed cell", "program": "dft", "known_error": "In 25 pure metals the vacancy's energy was 0.3 eV from the measured one on average and up to 1.1 eV off; no alloy or metallic compound was checked, and of magnetic compounds only two oxides, whose O vacancies were 0.3 and 0.9 eV too high."}, "notes": ["It is in a supercell of 100 atoms that repeats every 8.8 Å.", "In the compound the chemical potential of Sb is at most its element's, and wherever it is lower, the vacancy costs less by as much.", "The values leave out spin–orbit coupling."], "values": {"formation_energy_with_its_atom_put_in_its_element_eV": 1.65, "the_same_with_no_atom_moved_eV": 1.97, "element_as": "rhombohedral Sb (space group R-3m)", "change_of_net_moment_muB": 0.0}, "structure": {"cell": {"a": 3.945, "c": 19.829}, "sites": [["Mg", "2g", 0, 0, 0.2056], ["Mg", "2g", 0, 0, 0.4013], ["Pt", "1c", 0.5, 0.5, 0], ["Pt", "2e", 0, 0.5, 0.5], ["Pt", "2h", 0.5, 0.5, 0.2041], ["Pt", "2h", 0.5, 0.5, 0.4013], ["Pt", "4i", 0, 0.5, 0.1058], ["Pt", "4i", 0, 0.5, 0.303], ["Sb", "1a", 0, 0, 0]], "relaxed_in": "r²SCAN", "starting_structure": "a calculated one from the Alexandria database"}, "ground_state": {"method": "r²SCAN", "program": "dft", "energy_above_hull_meV_per_atom": 16, "magnetic_order": "none"}, "notes_on_the_results": {"notes": ["Relaxing moves the nearest atoms: 12 Pt by 0.08 Å inwards on average.", "A learned potential (PET-OMat) gave DFT its first guess, and found no other low minimum by pushing the atoms around this vacancy."]}, "run_times": {"this_property": ["The learned potential PET-OMat, relaxations of a supercell with a vacancy (99 atoms, 1 defect position): 40 s on 16 vCPUs (Intel Xeon).", "r²SCAN relaxation in a fixed cell, 2 runs (12 k-points, 4 steps): 62 s (100 atoms) and 99 s (99 atoms) on 16 vCPUs.", "r²SCAN single point, 5 runs: from 84 s (99 atoms, 12 k-points) to 7.1 min (99 atoms, 112 k-points) on 16 vCPUs, summing to 18 min.", "r²SCAN single point (20 atoms, 60 k-points): 60 s on 4 vCPUs (Intel Xeon).", "Together these used 5.8 vCPU-hours.", "Its runs, timed or not, include those on the perfect crystal, but not any shared ones behind its element's energy."]}}